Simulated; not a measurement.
{"formula": "ZrW3Fe8", "space_group": "P3m1", "property": "orbital make-up of the electronic states", "method": {"name": "r²SCAN, with Löwdin's projections of the states", "program": "our DFT code", "known_error": "In our tests on 61 crystals, our DFT code and VASP agreed within 0.05 eV on a centre and 1 point on a share nine times in ten, but another choice of orbitals often changes a share by 10 to 60% of itself, and typically moves a centre by 0.1 eV, or by 0.3 for an early metal's d and 0.7 for a metal's p."}, "notes": ["Our DFT code projects the states on free atoms' orbitals, made orthogonal by Löwdin's method, and our own script averages over energy, so counts and shares are approximate.", "A shell's centre is the mean energy of the middle 80% of its filled states, over all its element's atoms, and its marks are the means around their 10% and 90% points. Its count includes its share of the bonds, so a formally empty shell has one too.", "Energies are from the Fermi level, and states are counted down to −12 eV, or −17 for Zr 4d and W 5d. A shell may have gaps between its marks, so its centre is a mean and needn't be a level. Weight in a distant band can pull a mark far out, and the centre too.", "Densities of states are of both spins, and are converged to about 5%, except beside narrow peaks and in dips. Those at the Fermi level are averaged over about 0.1 eV, so beside a steep edge they take in its tail.", "The rest of the states lies in shells that aren't named, such as most elements' outer s, or in no orbital, as between the atoms. Most metals' empty p shells aren't projected on, so their neighbours' counts and shares take in part of that weight.", "These states are calculated without spin–orbit coupling, which would split W 5d.", "The remaining notes are on the crystal's structure and ground state.", "r²SCAN puts the magnetic metals Cr, Fe and Co too low in energy beside many of their compounds, so one that has been made can seem unstable, most of all where that element is among its competing phases.", "r²SCAN can give a metal moments that are too large, or that the real one lacks, and can choose the wrong order."], "values": {"filled_shells": {"Zr 4d": {"electrons_per_atom": 3.2, "centre_eV": -2.43, "lower_mark_eV": -4.9, "upper_mark_eV": -0.5}, "W 5d": {"electrons_per_atom": 5.1, "centre_eV": -2.43, "lower_mark_eV": -4.8, "upper_mark_eV": -0.5}, "Fe 3d": {"electrons_per_atom": 6.7, "centre_eV": -2.71, "lower_mark_eV": -4.7, "upper_mark_eV": -0.9}}, "states_at_the_fermi_level_per_eV_per_atom": 0.88, "mean_states_per_eV_per_atom_in_ranges_from_the_fermi_level": {"−1.5 to 0 eV": 1.13, "−0.3 to 0 eV": 0.77, "0 to 0.3 eV": 0.73, "0 to 1.5 eV": 0.81}, "shares_at_the_fermi_level_percent": {"Fe 3d": 44, "W 5d": 37, "Zr 4d": 9, "the rest": 10}, "states_at_the_fermi_level_per_eV_per_atom_of_its_element": {"Zr 4d": 0.99, "W 5d": 1.29, "Fe 3d": 0.58}}, "structure": {"cell": {"a": 4.844, "c": 7.91}, "sites": [["Zr", "1a", 0, 0, 0], ["W", "1a", 0, 0, 0.3907], ["W", "1b", "1/3", "2/3", 0.4971], ["W", "1b", "1/3", "2/3", 0.8621], ["Fe", "1c", "2/3", "1/3", 0.4366], ["Fe", "1c", "2/3", "1/3", 0.9352], ["Fe", "3d", 0.4972, 0.5028, 0.1909], ["Fe", "3d", 0.8354, 0.1646, 0.6843]], "relaxed_in": "r²SCAN", "starting_structure": "a calculated one from the Alexandria database"}, "ground_state": {"method": "r²SCAN", "program": "our DFT code", "energy_above_hull_meV_per_atom": 149, "magnetic_order": "ferromagnetic"}, "notes_on_the_results": {"notes": ["Within 1.5 eV of the Fermi level the density of states, per eV and atom and averaged over about 0.1 eV, is highest (1.87) at the lower end of that range. Within 1.5 eV of the Fermi level it is lowest (0.44) at +1.35 eV."]}, "run_times": {"this_property": ["Our DFT code, r²SCAN single point with density of states (12 atoms, 405 k-points, 2,304-point k-mesh for the density of states, spin-polarised): 4.8 min on 16 vCPUs (Intel Xeon)."]}}